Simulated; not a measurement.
{"formula": "CdBe2Se3", "space_group": "Fdd2", "property": "point defect", "of": {"defect": "Se vacancy", "site": ["Se", "16b", 0.0033, 0.2635, 0.1389]}, "method": {"name": "r²SCAN supercell at one k-point, searched from several starting structures in PBEsol, corrected for its size, and set against HSE06's band edges", "program": "VASP 6.6.1, with our DFT code for the band edges and the permittivity, and pydefect 0.10.1 for the correction", "known_error": "Seven anion vacancies' levels were 0.6 eV from measured ones on average; formation energies were 0.5 eV off for Schottky and Frenkel pairs, nearly all in halides, and a like calculation of neutral oxygen vacancies was 0.8 eV off."}, "notes": ["The remaining notes are on the crystal's structure and ground state.", "The gap in r²SCAN is typically 20 to 30% too narrow, by our tests."], "caution": "Some of these results are doubtful; see the notes after them.", "structure": {"cell": {"a": 7.817, "b": 23.376, "c": 10.769}, "sites": [["Cd", "16b", 0.0056, 0.172, 0], ["Be", "8a", 0, 0, 0.0007], ["Be", "8a", 0, 0, 0.4989], ["Be", "16b", 0.0016, 0.1649, 0.4972], ["Se", "16b", 0.0033, 0.2635, 0.1389], ["Se", "16b", 0.0268, 0.4243, 0.6218], ["Se", "16b", 0.0283, 0.082, 0.6102]], "relaxed_in": "r²SCAN", "starting_structure": "a calculated one from the Alexandria database"}, "values": {"host_band_gap_eV": 3.34, "stable_charges": [2, 0, -1, -2], "further_charges_may_be_stable": true, "transition_levels": [{"charges": "+2/0", "above_valence_band_eV": 1.31, "below_conduction_band_eV": 2.03}, {"charges": "0/-1", "above_valence_band_eV": 2.73, "below_conduction_band_eV": 0.61}, {"charges": "-1/-2", "above_valence_band_eV": 3.18, "below_conduction_band_eV": 0.16}], "formation_energy_with_fermi_level_at_valence_band_top_eV": {"+2": -0.61, "+1": 0.86, "0": 2.02, "-1": 4.74, "-2": 7.92}, "formation_energy_with_fermi_level_in_mid_gap_eV": 2.02, "growth_for_these_energies": {"favours_the_defect": "most", "chemical_potentials_from_elements_at_0_K_eV": {"Se": -1.53}, "in_equilibrium_with": ["the phases into which the crystal would decompose, in its place", "elemental Cd", "solid CdSe from the Materials Project"]}, "opposite_growth": {"chemical_potentials_from_elements_at_0_K_eV": {"Se": 0.0}, "in_equilibrium_with": ["the phases into which the crystal would decompose, in its place", "elemental Se"], "adds_to_formation_energy_eV": 1.53}, "unpaired_electrons": {"+2": 0, "0": 0, "-1": 1, "-2": null}, "capture_of_a_carrier": {"charge_before": 2, "captures": "electron", "zero_phonon_line_eV": 1.88, "relaxation_energy_eV": 1.01, "mean_phonon_energy_meV": 16, "huang_rhys_factor": 62.9, "classical_barrier_to_nonradiative_capture_eV": 0.18, "emission_peak_if_radiative_eV": 0.86, "emission_width_at_300_K_eV": 0.55}}, "ground_state": {"method": "r²SCAN", "program": "our DFT code", "energy_above_hull_meV_per_atom": 52, "magnetic_order": "none"}, "notes_on_the_results": {"notes": ["Charges from +2 to −4 were calculated, in a supercell of 72 atoms whose images lie 10.8 Å apart. There, at one mean-value k-point, away from Γ, VASP relaxed 26 defect structures with PBEsol, and then, with r²SCAN, the best at each charge that the defect held. A relaxation stops, often at its first step in the second functional, once it is predicted to gain under 4 meV more in the first or 8 meV in the second, and that gain is counted. One that runs out of steps may have up to 50 meV left. The size correction (after Kumagai and Oba) uses a static permittivity of 8.8 to 9.3 by axis. Of three sites it is on the one that is lowest at a charge of +2, by 0.01 and 0.16 eV in PBEsol. Its other charges were started only there, and on another site its levels may differ.", "Aligned by the mean electrostatic potential, HSE06's valence-band top lies 0.31 eV below r²SCAN's, and its conduction-band bottom 0.11 eV above r²SCAN's, whose gap is 2.92 eV with the supercell's settings. Unless it is said below, a deep level stays put while those edges move, so its depth changes by that edge's shift.", "The level (+2/0) takes more than one electron at once (negative U), and there the charge +1 lies 0.15 eV higher.", "At a charge of +2, its 3 nearest Be (at first 2.27 to 2.33 Å away) move about 0.65 Å outwards, and its nearest Cd (at first 2.61 Å away) moves about 0.45 Å outwards. At a charge of 0, one Cd atom nearby moves 1.3 Å towards the site, and then has 3 Be at 2.88 to 3.47 Å and 3 Se at 2.97 to 3.21 Å. At a charge of −1, with one unpaired electron and 68% of the atoms' spin on two Be and one Cd, one Cd atom nearby moves 2.1 Å, into the empty site, and then has 3 Be at 2.56 to 2.74 Å. At a charge of −2, with two unpaired electrons and 72% of the atoms' spin on one Cd and three Be, one Cd atom nearby moves 2.4 Å, into the empty site, and then has 3 Be at 2.46 to 2.52 Å. At a charge of −3, with one unpaired electron and 70% of the atoms' spin on two Be and one Cd, one Cd atom nearby moves 2.6 Å, into the empty site, and then has 3 Be at 2.39 to 2.61 Å and 1 Cd at 2.86 Å, while one other Cd atom moves 1.6 Å towards the site.", "These energies put the crystal 52 meV per atom above its competing phases of other formulas, so it is taken as level with them, which narrows the chemical potentials' range or fixes them.", "At a charge of +2 the defect can capture an electron from the conduction-band bottom, which frees 1.88 eV. The atoms then move, by 11.5 amu^½ Å in mass-weighted distance, and give 1.01 eV to phonons, so the emission peaks at 0.86 eV. Of that relaxation, 0.09 eV is the correction for the cell's size, mostly for the ions' polarisation beyond it. The motion and its forces are only those within the cell. By the forces that set off that motion, the phonons' mean energy is 16 meV, and so the Huang–Rhys factor is 63. That makes the band 0.30 eV wide at half its height in the cold, and 0.55 eV at 300 K. The two states' parabolas cross 0.18 eV up, which is the classical barrier to capture without light. Any error in HSE06's gap passes into these energies. This capture is at the level (+2/+1), 1.47 eV above the valence-band top and 1.88 eV below the conduction-band bottom. That isn't among the levels above, since the state at a charge of +1 misses being stable by 0.15 eV where it comes nearest. In that state, with one unpaired electron and 45% of the atoms' spin on one Cd, its 3 nearest Be (at first 2.27 to 2.33 Å away) move about 0.5 Å outwards, and its nearest Cd (at first 2.61 Å away) moves about 0.6 Å inwards. Stiff modes rule the phonons' mean energy, so the Huang–Rhys factor is a lower bound. In our tests in GaN, this method's emission peaks were 0.15 to 0.9 eV too low.", "The spin isn't settled, since with no unpaired electrons the charge of −2 lies only about 0.07 eV higher than with two. That near the conduction-band bottom, and at so high a charge, (−1/−2) may not lie in the gap at all, given the error of the correction for the cell's size. At a charge of −3 the defect has more electrons than its kind usually holds. The extra electrons may be trapped on the host's atoms beside it, and no run shows whether they would be lower if trapped far away.", "A charge more negative than −2 would be unusual for this defect, and isn't counted. A separate search, for the crystal's doping limits, found this defect lower, with a formation energy at the valence-band top of 4.32 eV at a charge of −1 and 7.28 eV at −2, though perhaps on another site. So a stable charge or a level may be missing or wrong here. Whether a charge more negative than −2 is stable isn't known, since that turns on an energy that this method can't give.", "These numbers aren't settled, and are only for information. With the Fermi level at the valence-band top, the formation energy came out at 11.21 eV at a charge of −3 and 15.50 eV at −4. Counted from the valence-band top, the runs put the level (−2/−3) at 3.29 eV.", "With the Fermi level less than 0.30 eV above the valence-band top its energy is below zero, so it would form until it had pushed the Fermi level back. No growth is in equilibrium with so unstable a crystal. Its own atoms' chemical potentials are on average 0.05 eV higher than those that are used, and one element's may be many times that, which would shift the formation energies, but not the levels.", "Each charge's spin was chosen at a k-point that splits degenerate levels, and in PBEsol unless another came close there, so a higher one may be the true one. At a charge of −1, −2 and −3 it has in effect become Cd on Se's site beside a vacancy of Cd. No barrier to that change was calculated, so a plain vacancy may persist, with other levels. Only the nearest neighbours are listed, so longer bonds may be left out. HSE06 often makes so wide a gap too narrow, by a few tenths of an eV or, in the widest, by over 2 eV, so levels may lie further from one edge or both than is given, and one just inside the true gap may be missed. The edges' error also passes into the formation energies of charged states, and of those with a shallow or localised carrier."]}, "run_times": {"this_property": ["Our DFT code, r²SCAN single point (24 atoms, 25 k-points): 26 s on 4 vCPUs (AMD EPYC).", "Our DFT code, HSE06 single point with band energies (24 atoms, 25 k-points, bands at 2 k-points): 4.1 min on 16 vCPUs (AMD EPYC).", "Our DFT code, r²SCAN single point with band energies (24 atoms, 48 k-points, bands at 4 k-points): 36 s on 4 vCPUs (AMD EPYC).", "Our DFT code, r²SCAN DFPT Γ-point phonons, permittivity and Born charges with their ground state (24 atoms, 32 k-points, further k-points of its own for the field's response): 3.4 min on 16 vCPUs (AMD EPYC).", "pydefect, finite-size charge corrections, 32 runs: 2 to 4 s each on 4 vCPUs, summing to 80 s.", "Its runs, timed or not, include those on the perfect crystal, and any on an element, but not those behind its hull of competing phases."]}}